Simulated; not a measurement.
{"formula": "CaRhAs", "space_group": "I4/mmm", "property": "electric field gradients and quadrupole couplings", "method": {"name": "r²SCAN", "program": "dft", "known_error": "In our tests on 74 crystals, 83 quadrupole couplings of various elements lay typically 10% from the measured ones, and within 25% four times in five, though small ones can be far off."}, "notes": ["The gradients are for atoms at rest. Vzz is the tensor's principal value of largest size. A coupling is the size of eQVzz/h, for the isotope's tabulated quadrupole moment Q (Stone, IAEA, INDC(NDS)-0833, 2021)."], "caution": "Some of these results are doubtful; see the notes after them.", "values": {"sites": {"Ca": {"Vzz_1e21_V_per_m2": -0.85, "asymmetry": 0.0, "isotope": "43Ca", "quadrupole_coupling_size_MHz": 0.842, "highest_NQR_line_MHz": 0.18}, "Rh": {"Vzz_1e21_V_per_m2": 2.17, "asymmetry": 0.78}, "As": {"Vzz_1e21_V_per_m2": 1.27, "asymmetry": 0.0, "Vzz_axis": "along c", "isotope": "75As", "quadrupole_coupling_size_MHz": 9.57, "highest_NQR_line_MHz": 4.79}}}, "structure": {"cell": {"a": 4.136, "c": 13.734}, "sites": [["Ca", "4e", 0, 0, 0.1559], ["Rh", "4c", 0, 0.5, 0], ["As", "4e", 0, 0, 0.3872]], "relaxed_in": "r²SCAN", "starting_structure": "a calculated one from the Alexandria database"}, "ground_state": {"method": "r²SCAN", "program": "dft", "energy_above_hull_meV_per_atom": 23, "magnetic_order": "none"}, "notes_on_the_results": {"notes": ["By Löwdin's projections, As's p orbital along the axis of Vzz holds 1.29 electrons, and the two across it 1.29 each on average. These counts move charge from anions to cations, so they compare only between sites with like neighbours, and to about 0.03 electron. In our tests an imbalance of under 0.2 electron followed the gradient poorly.", "At Ca and Rh, a coarser mesh of k-points may change the gradient by up to a quarter, or by 0.04 × 10²¹ V/m² where it is small.", "The remaining notes are on the crystal's structure and ground state.", "Another structure of this formula, one from Alexandria in space group P-62m, lies 9 meV per atom below the crystal."]}, "run_times": {"this_property": ["r²SCAN single point with electric field gradients (6 atoms, 3,200 k-points): 11 s on 16 vCPUs (Intel Xeon).", "r²SCAN single point with electric field gradients (6 atoms, 1,728 k-points): 19 s on 4 vCPUs (Intel Xeon).", "r²SCAN single point (6 atoms, 800 k-points): 11 s on 4 vCPUs (Intel Xeon).", "Together these used 4.9 vCPU-minutes."]}}